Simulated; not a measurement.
{"formula": "MgCd2Se2S", "space_group": "Cmc2_1", "property": "point defect", "of": {"defect": "F on Se's site"}, "method": {"name": "r²SCAN+rVV10 supercell at one k-point, searched from several starting structures in PBEsol, corrected for its size, and set against HSE06's band edges", "program": "VASP 6.6.1, with our DFT code for the band edges and the permittivity, and pydefect 0.10.1 for the correction"}, "notes": ["Charges from +1 to −1 were calculated, in a supercell of 48 atoms whose images lie 10.0 Å apart. There, at one mean-value k-point, away from Γ, VASP relaxed 13 defect structures with PBEsol, and then, with r²SCAN+rVV10, the best at each charge that the defect held. A relaxation stops, often at its first step in the second functional, once it is predicted to gain under 4 meV more in the first or 8 meV in the second, and that gain is counted. One that runs out of steps may have up to 50 meV left. The size correction (after Kumagai and Oba) uses a static permittivity of 8.1 to 8.7 by axis.", "F₂ is taken as no richer than at 1000 K and 1 bar, and all else is at 0 K.", "The remaining notes are on the crystal's structure and ground state.", "The gap in r²SCAN+rVV10 is typically 20 to 30% too narrow, by our tests."], "caution": "Some of these results are doubtful; see the notes after them.", "structure": {"cell": {"a": 12.679, "b": 7.286, "c": 6.844}, "sites": [["Mg", "4a", 0, 0.153, 0], ["Cd", "8b", 0.1608, 0.3266, 0.4818], ["Se", "8b", 0.1607, 0.327, 0.869], ["S", "4a", 0, 0.1538, 0.3571]], "relaxed_in": "r²SCAN+rVV10", "starting_structure": "a calculated one from the Alexandria database"}, "values": {"host_band_gap_eV": 2.46, "stable_charges": [1, -1], "further_charges_may_be_stable": true, "transition_levels": [{"charges": "+1/-1", "above_valence_band_eV": 1.95, "below_conduction_band_eV": 0.51}], "formation_energy_with_fermi_level_at_valence_band_top_eV": {"+1": 0.17, "-1": 4.07}, "formation_energy_with_fermi_level_in_mid_gap_eV": 1.4, "growth_for_these_energies": {"favours_the_defect": "most", "chemical_potentials_from_elements_at_0_K_eV": {"F": -4.89, "Se": -1.45}, "in_equilibrium_with": ["the phases into which the crystal would decompose, in its place", "elemental Cd", "solid CdSe from the Materials Project", "solid MgS from the Materials Project", "solid CdS from the Materials Project", "solid MgF₂ from the Materials Project"]}}, "ground_state": {"method": "r²SCAN+rVV10", "program": "our DFT code", "energy_above_hull_meV_per_atom": 42, "magnetic_order": "none"}, "notes_on_the_results": {"notes": ["Aligned by the mean electrostatic potential, HSE06's valence-band top lies 0.32 eV below r²SCAN+rVV10's, and its conduction-band bottom 0.19 eV above r²SCAN+rVV10's, whose gap is 1.95 eV with the supercell's settings. Unless it is said below, a deep level stays put while those edges move, so its depth changes by that edge's shift.", "The level (+1/−1) is where those two charges cross, but the charge 0 may be stable between them, since the search for a trapped electron found only one that has at most a quarter of its orbital on any one atom, and whose depth this method can't give. Such a carrier can still be a small polaron that one atom shares with its neighbours. By r²SCAN or r²SCAN+rVV10, with the self-interaction taken out, most that we examined had over two thirds of their orbital on seven atoms. The charge of −1 may not be stable at all, since the state at a charge of 0 may lie lower.", "At a charge of +1, it has 1 Mg at 1.90 Å and 2 Cd at 2.47 to 2.83 Å, where Se had 1 Mg at 2.56 Å and 3 Cd at 2.64 Å (of which 1 Cd is now 4.03 Å away), and lies 0.6 Å off the site, and one Cd atom has moved 0.8 Å away from the defect's site. At a charge of −1, it has 1 Mg at 1.85 Å and 2 Cd at 2.52 Å, where Se had 1 Mg at 2.56 Å and 3 Cd at 2.64 Å (of which 1 Cd is now 3.22 Å away), and lies 1.2 Å off the site, and 3 Cd atoms have moved 0.7 to 0.8 Å towards the defect's site.", "These energies put the crystal 42 meV per atom above its competing phases of other formulas, so it is taken as level with them, which narrows the chemical potentials' range or fixes them.", "These further numbers aren't settled. A state at a charge of 0 isn't counted, since a carrier might trap itself more deeply. If it is counted, then by r²SCAN+rVV10's own states, at +1, 0 and −1, the metastable (+1/0) lies 0.23 eV below the conduction-band bottom. At a charge of 0 the search for a trapped electron found one that is bound by 0.45 eV, but only 20% of it lies on its leading atom. The distortion that traps the electron costs 1.11 eV, so that its light would peak at 0.90 eV.", "Only the nearest neighbours are listed, so longer bonds may be left out. HSE06 often makes so wide a gap too narrow, by a few tenths of an eV or, in the widest, by over 2 eV, so levels may lie further from one edge or both than is given, and one just inside the true gap may be missed. The edges' error also passes into the formation energies of charged states, and of those with a shallow or localised carrier."], "on_the_method": {"known_error": "Twenty donors' levels were 0.15 eV from measured ones on average, but the seven deeper than 0.1 eV were 0.4 off and the worst 1.4; formation energies were 0.5 eV off for Schottky and Frenkel pairs, nearly all in halides, and a like calculation of neutral oxygen vacancies was 0.8 eV off."}}, "run_times": {"this_property": ["Our DFT code, r²SCAN single point, 2 runs (12 atoms): 14 s (36 k-points) and 30 s (120 k-points) on 4 vCPUs (AMD EPYC).", "Our DFT code, r²SCAN single point with band energies, 2 runs (12 atoms, 36 k-points): 13 s (bands at 4 k-points) and 38 s (bands at 55 k-points) on 4 vCPUs (AMD EPYC).", "Our DFT code, HSE06 single point with band energies (12 atoms, 36 k-points, bands at 1 k-point): 86 s on 16 vCPUs (AMD EPYC).", "Our DFT code, r²SCAN single point with band energies (12 atoms, 64 k-points, bands at 4 k-points): 12 s on 4 vCPUs (AMD EPYC 9R45).", "Our DFT code, r²SCAN DFPT Γ-point phonons, permittivity and Born charges with their ground state (12 atoms, 60 k-points, 5×5×5 k-mesh for the density and further k-points of its own for the field's response): 7.2 min on 4 vCPUs (Intel Xeon 6975P-C).", "pydefect, finite-size charge corrections, 20 runs: 2 to 4 s each on 4 vCPUs (AMD EPYC), summing to 56 s.", "Its runs, timed or not, include those on the perfect crystal, and any on an element, but not those behind its hull of competing phases."]}}